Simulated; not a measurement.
{"series": "ZrO2 with 2n Gd on cation sites, n Ge on cation sites and n anion vacancies, in a cell of 32 formula units, stress-free", "what_changes": "the number n", "about": "These values are gathered from the members' own records, and the series may have further members that aren't given here. A pair of members is compared in the methods that have both. The methods disagree on it if two put it in opposite orders, each by more than any stated margin, and it's otherwise too close to tell if one is within that margin. Signs are counted likewise. A percentage is null where the mean size is within the margin. Agreement between methods doesn't show that they're right.", "quantities": [{"quantity": "the monoclinic (P2₁/c) phase's energy over the polar phase's, in meV per formula unit", "methods_and_checks": ["DFT, from structures that the learned potential PET-MAD proposed. Each semilocal functional has its own relaxations, and any other method is a single point on those of r²SCAN+rVV10. The nearest checks against measurements follow, for r²SCAN+rVV10. The tetragonal phase's energy over the monoclinic's at 0 K, against the heats of that change in hot HfO2 and ZrO2: 28% too high on 2 values (mark 30%); the change is 98% off. This missed our marks. Whether the dopants with which one lab found a high remanent polarisation (Y, La, Sr, Ba, Nd, Sm and Er) favour polar over monoclinic HfO2, at 6.25%, more than those with a low one (Al, Ga, In, Mg, Co and Ni): 42 of 42 pairs go the right way. This met our marks. The order within either group wasn't tested. Which way HfO2's phases move with more Y, Sr, Ba, Mg or Ce, against experiment: 5 of 6 go the right way. This met our marks. The wrong one is Mg's."], "members": [{"member": "n = 0 (Zr32O64)", "r²SCAN+rVV10": -34.2, "r²SCAN": -50.4, "PBEsol": -52.7, "LDA": -39.5, "HSE06": -62.7, "RPA@r²SCAN": -39.3}, {"member": "n = 1 (Zr29Gd2GeO63)", "r²SCAN+rVV10": -18.4, "r²SCAN": -35.0, "PBEsol": -37.5, "LDA": -22.0, "HSE06": -48.6}, {"member": "n = 2 (Zr26Gd4Ge2O62)", "note": "Its own record lists a doubt. The cell that is listed as the polar phase is strongly distorted, and lies 28% of the way to the tetragonal phase.", "r²SCAN": -3.9, "PBEsol": -8.3, "LDA": 7.2, "HSE06": -14.4}]}, {"quantity": "the tetragonal (P4₂/nmc) phase's energy over the polar phase's, in meV per formula unit", "methods_and_checks": ["DFT, from structures that the learned potential PET-MAD proposed. Each semilocal functional has its own relaxations, and any other method is a single point on those of r²SCAN+rVV10. The nearest checks against measurements follow, for r²SCAN+rVV10. The tetragonal phase's energy over the monoclinic's at 0 K, against the heats of that change in hot HfO2 and ZrO2: 28% too high on 2 values (mark 30%); the change is 98% off. This missed our marks. Whether the dopants with which one lab found a high remanent polarisation (Y, La, Sr, Ba, Nd, Sm and Er) favour polar over monoclinic HfO2, at 6.25%, more than those with a low one (Al, Ga, In, Mg, Co and Ni): 42 of 42 pairs go the right way. This met our marks. The order within either group wasn't tested. Which way HfO2's phases move with more Y, Sr, Ba, Mg or Ce, against experiment: 5 of 6 go the right way. This met our marks. The wrong one is Mg's."], "members": [{"member": "n = 0 (Zr32O64)", "r²SCAN+rVV10": 26.8, "r²SCAN": 30.4, "PBEsol": 26.0, "LDA": 10.1, "HSE06": 31.7, "RPA@r²SCAN": 24.3}, {"member": "n = 1 (Zr29Gd2GeO63)", "r²SCAN+rVV10": -30.8, "r²SCAN": -24.0, "PBEsol": -29.0, "LDA": -46.6, "HSE06": -22.7}, {"member": "n = 2 (Zr26Gd4Ge2O62)", "note": "Its own record lists a doubt. The cell that is listed as the polar phase is strongly distorted, and lies 28% of the way to the tetragonal phase.", "r²SCAN": -45.8, "PBEsol": -48.7, "LDA": -65.1, "HSE06": -44.2}]}, {"quantity": "the polar phase's gap, in eV", "methods_and_checks": ["DFT, from structures that the learned potential PET-MAD proposed. Each semilocal functional has its own relaxations, and any other method is a single point on those of r²SCAN+rVV10. The gap counts a defect's level. The nearest checks against measurements follow. The HSE06 gap, against a film of Hf0.5Zr0.5O2: 6% too high on 1 value (mark 10%). This met our marks."], "members": [{"member": "n = 0 (Zr32O64)", "r²SCAN+rVV10": 4.4, "r²SCAN": 4.4, "PBEsol": 3.87, "LDA": 3.9, "HSE06": 5.52, "G₀W₀@r²SCAN": 5.76}, {"member": "n = 1 (Zr29Gd2GeO63)", "r²SCAN+rVV10": 4.1, "r²SCAN": 4.1, "PBEsol": 3.62, "LDA": 3.66, "HSE06": 5.21}, {"member": "n = 2 (Zr26Gd4Ge2O62)", "note": "Its own record lists a doubt. The cell that is listed as the polar phase is strongly distorted, and lies 28% of the way to the tetragonal phase.", "r²SCAN+rVV10": 4.24, "r²SCAN": 4.26, "PBEsol": 3.69, "LDA": 3.7, "HSE06": 5.35}], "agreement": {"margin": 0.03, "all methods": {"on_each_member's_sign": {"agree": 3, "disagree": 0}, "on_each_pair's_order": {"agree": 3, "disagree": 0}}, "r²SCAN against r²SCAN+rVV10": {"on_each_member's_sign": {"agree": 3, "disagree": 0}, "on_each_pair's_order": {"agree": 3, "disagree": 0}, "mean_difference": 0.00667, "mean_absolute_difference_as_percent_of_the_mean_size": 0.2, "mean_absolute_difference_in_changes_between_members_as_percent_of_their_mean_size": 6.7}, "PBEsol against r²SCAN+rVV10": {"on_each_member's_sign": {"agree": 3, "disagree": 0}, "on_each_pair's_order": {"agree": 3, "disagree": 0}, "mean_difference": -0.52, "mean_absolute_difference_as_percent_of_the_mean_size": 12.2, "mean_absolute_difference_in_changes_between_members_as_percent_of_their_mean_size": 23.3}, "LDA against r²SCAN+rVV10": {"on_each_member's_sign": {"agree": 3, "disagree": 0}, "on_each_pair's_order": {"agree": 3, "disagree": 0}, "mean_difference": -0.493, "mean_absolute_difference_as_percent_of_the_mean_size": 11.6, "mean_absolute_difference_in_changes_between_members_as_percent_of_their_mean_size": 33.3}, "HSE06 against r²SCAN+rVV10": {"on_each_member's_sign": {"agree": 3, "disagree": 0}, "on_each_pair's_order": {"agree": 3, "disagree": 0}, "mean_difference": 1.11, "mean_absolute_difference_as_percent_of_the_mean_size": 26.2, "mean_absolute_difference_in_changes_between_members_as_percent_of_their_mean_size": 3.3}}}, {"quantity": "the barrier to uniform reversal by the tetragonal structure, in meV per formula unit", "methods_and_checks": ["DFT, from structures that the learned potential PET-MAD proposed. Each semilocal functional has its own relaxations, and any other method is a single point on those of r²SCAN+rVV10. A barrier is its top over the starting state, so it leaves out the larger climb from any lower structure on the way. Barriers have no measured values. The nearest checks against measurements follow, for r²SCAN+rVV10. The steepest slope of a uniform reversal's energy against its polarisation, on the route where it's least, against the coercive fields along c of (111) HfO2 films with Ce, Y or Zr: 7.7 times as large on 5 values (mark 50%). This missed our marks. Films switch by nuclei and moving walls."], "members": [{"member": "n = 0 (Zr32O64)", "r²SCAN+rVV10": 42.2, "r²SCAN": 40.8, "PBEsol": 41.5, "LDA": 39.0, "HSE06": 41.1, "RPA@r²SCAN": 45.6}, {"member": "n = 1 (Zr29Gd2GeO63)", "note": "Its own record lists a doubt. The free path reaches the same state as the route by the tetragonal structure over a lower top whose rows are also in step, so that band's barrier may be only an upper bound. The rest of the free path needn't be uniform, though.", "PBEsol": 28.7, "LDA": 26.0}, {"member": "n = 2 (Zr26Gd4Ge2O62)", "note": "No value, as the reversed state relaxed to a structure nearer to the tetragonal phase."}]}, {"quantity": "the barrier to uniform reversal across the cation planes, in meV per formula unit", "methods_and_checks": ["DFT, from structures that the learned potential PET-MAD proposed. Each semilocal functional has its own relaxations, and any other method is a single point on those of r²SCAN+rVV10. A barrier is its top over the starting state, so it leaves out the larger climb from any lower structure on the way. Barriers have no measured values. The nearest checks against measurements follow, for r²SCAN+rVV10. The steepest slope of a uniform reversal's energy against its polarisation, on the route where it's least, against the coercive fields along c of (111) HfO2 films with Ce, Y or Zr: 7.7 times as large on 5 values (mark 50%). This missed our marks. Films switch by nuclei and moving walls."], "members": [{"member": "n = 0 (Zr32O64)", "r²SCAN+rVV10": 129.1, "r²SCAN": 142.4, "PBEsol": 134.8, "LDA": 130.7, "HSE06": 163.8, "RPA@r²SCAN": 144.0}, {"member": "n = 1 (Zr29Gd2GeO63)", "r²SCAN+rVV10": 123.2, "r²SCAN": 135.6, "PBEsol": 124.3, "LDA": 120.9, "HSE06": 155.4}, {"member": "n = 2 (Zr26Gd4Ge2O62)", "note": "No value, as the reversed state relaxed to a structure nearer to the tetragonal phase."}], "agreement": {"margin": 2.0, "all methods": {"on_each_member's_sign": {"agree": 2, "disagree": 0}, "on_each_pair's_order": {"agree": 1, "disagree": 0}}, "r²SCAN against r²SCAN+rVV10": {"on_each_member's_sign": {"agree": 2, "disagree": 0}, "on_each_pair's_order": {"agree": 1, "disagree": 0}, "mean_difference": 12.9, "mean_absolute_difference_as_percent_of_the_mean_size": 10.2, "mean_absolute_difference_in_changes_between_members_as_percent_of_their_mean_size": 15.3}, "PBEsol against r²SCAN+rVV10": {"on_each_member's_sign": {"agree": 2, "disagree": 0}, "on_each_pair's_order": {"agree": 1, "disagree": 0}, "mean_difference": 3.4, "mean_absolute_difference_as_percent_of_the_mean_size": 2.7, "mean_absolute_difference_in_changes_between_members_as_percent_of_their_mean_size": 78.0}, "LDA against r²SCAN+rVV10": {"on_each_member's_sign": {"agree": 2, "disagree": 0}, "on_each_pair's_order": {"agree": 1, "disagree": 0}, "mean_difference": -0.35, "mean_absolute_difference_as_percent_of_the_mean_size": 1.5, "mean_absolute_difference_in_changes_between_members_as_percent_of_their_mean_size": 66.1}, "HSE06 against r²SCAN+rVV10": {"on_each_member's_sign": {"agree": 2, "disagree": 0}, "on_each_pair's_order": {"agree": 1, "disagree": 0}, "mean_difference": 33.5, "mean_absolute_difference_as_percent_of_the_mean_size": 26.5, "mean_absolute_difference_in_changes_between_members_as_percent_of_their_mean_size": 42.4}}}, {"quantity": "the barrier on the lowest free path found, in meV per formula unit", "methods_and_checks": ["DFT, from structures that the learned potential PET-MAD proposed. Each semilocal functional has its own relaxations, and any other method is a single point on those of r²SCAN+rVV10. A barrier is its top over the starting state, so it leaves out the larger climb from any lower structure on the way. On a free path the rows of atoms needn't reverse in step, so its barrier depends on the cell's size. The main method is r²SCAN+rVV10. The other methods have only the saddle that is highest in the main one. Barriers have no measured values. The nearest checks against measurements follow, for r²SCAN+rVV10. The steepest slope of a uniform reversal's energy against its polarisation, on the route where it's least, against the coercive fields along c of (111) HfO2 films with Ce, Y or Zr: 7.7 times as large on 5 values (mark 50%). This missed our marks. Films switch by nuclei and moving walls."], "members": [{"member": "n = 0 (Zr32O64)", "note": "Its rows are in step at its top.", "r²SCAN+rVV10": 42.2, "r²SCAN": 40.8, "PBEsol": 41.6, "LDA": 38.3, "HSE06": 40.9}, {"member": "n = 1 (Zr29Gd2GeO63)", "note": "Its rows are in step at its top.", "r²SCAN+rVV10": 25.8, "r²SCAN": 25.4, "PBEsol": 23.9, "LDA": 23.8, "HSE06": 25.2}, {"member": "n = 2 (Zr26Gd4Ge2O62)", "note": "No value, for a reason that its own record gives."}], "agreement": {"margin": 2.0, "all methods": {"on_each_member's_sign": {"agree": 2, "disagree": 0}, "on_each_pair's_order": {"agree": 1, "disagree": 0}}, "r²SCAN against r²SCAN+rVV10": {"on_each_member's_sign": {"agree": 2, "disagree": 0}, "on_each_pair's_order": {"agree": 1, "disagree": 0}, "mean_difference": -0.9, "mean_absolute_difference_as_percent_of_the_mean_size": 2.6, "mean_absolute_difference_in_changes_between_members_as_percent_of_their_mean_size": 6.1}, "PBEsol against r²SCAN+rVV10": {"on_each_member's_sign": {"agree": 2, "disagree": 0}, "on_each_pair's_order": {"agree": 1, "disagree": 0}, "mean_difference": -1.25, "mean_absolute_difference_as_percent_of_the_mean_size": 3.7, "mean_absolute_difference_in_changes_between_members_as_percent_of_their_mean_size": 7.9}, "LDA against r²SCAN+rVV10": {"on_each_member's_sign": {"agree": 2, "disagree": 0}, "on_each_pair's_order": {"agree": 1, "disagree": 0}, "mean_difference": -2.95, "mean_absolute_difference_as_percent_of_the_mean_size": 8.7, "mean_absolute_difference_in_changes_between_members_as_percent_of_their_mean_size": 11.6}, "HSE06 against r²SCAN+rVV10": {"on_each_member's_sign": {"agree": 2, "disagree": 0}, "on_each_pair's_order": {"agree": 1, "disagree": 0}, "mean_difference": -0.95, "mean_absolute_difference_as_percent_of_the_mean_size": 2.8, "mean_absolute_difference_in_changes_between_members_as_percent_of_their_mean_size": 4.3}}}, {"quantity": "the polarisation that reverses by the tetragonal structure, in μC/cm²", "methods_and_checks": ["DFT, from structures that the learned potential PET-MAD proposed. Each semilocal functional has its own relaxations, and any other method is a single point on those of r²SCAN+rVV10. The nearest checks against measurements follow, for r²SCAN+rVV10. The polarisation by the tetragonal route, against spontaneous ones inferred from Y-doped HfO2 films: 12% off on 3 values (mark 20%). This met our marks. That polarisation, against √3 times the remanent one of (111) HfO2 films with Ce, Y or Zr: 2.1 times as large on 5 values (mark 20%); the changes are 46% off; 2 of 2 go the right way. This missed our marks. A remanent value counts only the part of a film that is polar and switches."], "members": [{"member": "n = 0 (Zr32O64)", "r²SCAN+rVV10": 53.7, "r²SCAN": 51.7, "PBEsol": 54.5, "LDA": 56.4}, {"member": "n = 1 (Zr29Gd2GeO63)", "r²SCAN+rVV10": 43.3, "r²SCAN": 41.8, "PBEsol": 45.0, "LDA": 45.2}, {"member": "n = 2 (Zr26Gd4Ge2O62)", "note": "No value, as the reversed state relaxed to a structure nearer to the tetragonal phase."}], "agreement": {"margin": 0.3, "all methods": {"on_each_member's_sign": {"agree": 2, "disagree": 0}, "on_each_pair's_order": {"agree": 1, "disagree": 0}}, "r²SCAN against r²SCAN+rVV10": {"on_each_member's_sign": {"agree": 2, "disagree": 0}, "on_each_pair's_order": {"agree": 1, "disagree": 0}, "mean_difference": -1.75, "mean_absolute_difference_as_percent_of_the_mean_size": 3.6, "mean_absolute_difference_in_changes_between_members_as_percent_of_their_mean_size": 4.8}, "PBEsol against r²SCAN+rVV10": {"on_each_member's_sign": {"agree": 2, "disagree": 0}, "on_each_pair's_order": {"agree": 1, "disagree": 0}, "mean_difference": 1.25, "mean_absolute_difference_as_percent_of_the_mean_size": 2.6, "mean_absolute_difference_in_changes_between_members_as_percent_of_their_mean_size": 8.7}, "LDA against r²SCAN+rVV10": {"on_each_member's_sign": {"agree": 2, "disagree": 0}, "on_each_pair's_order": {"agree": 1, "disagree": 0}, "mean_difference": 2.3, "mean_absolute_difference_as_percent_of_the_mean_size": 4.7, "mean_absolute_difference_in_changes_between_members_as_percent_of_their_mean_size": 7.7}}}, {"quantity": "the polarisation that reverses across the cation planes, in μC/cm²", "methods_and_checks": ["DFT, from structures that the learned potential PET-MAD proposed. Each semilocal functional has its own relaxations, and any other method is a single point on those of r²SCAN+rVV10. The nearest checks against measurements follow, for r²SCAN+rVV10. The polarisation by the tetragonal route, against spontaneous ones inferred from Y-doped HfO2 films: 12% off on 3 values (mark 20%). This met our marks. That polarisation, against √3 times the remanent one of (111) HfO2 films with Ce, Y or Zr: 2.1 times as large on 5 values (mark 20%); the changes are 46% off; 2 of 2 go the right way. This missed our marks. A remanent value counts only the part of a film that is polar and switches."], "members": [{"member": "n = 0 (Zr32O64)", "r²SCAN+rVV10": 66.5, "r²SCAN": 67.8, "PBEsol": 66.2, "LDA": 66.1}, {"member": "n = 1 (Zr29Gd2GeO63)", "r²SCAN+rVV10": 70.3, "r²SCAN": 71.3, "PBEsol": 69.7, "LDA": 70.4}, {"member": "n = 2 (Zr26Gd4Ge2O62)", "note": "No value, as the reversed state relaxed to a structure nearer to the tetragonal phase."}], "agreement": {"margin": 0.3, "all methods": {"on_each_member's_sign": {"agree": 2, "disagree": 0}, "on_each_pair's_order": {"agree": 1, "disagree": 0}}, "r²SCAN against r²SCAN+rVV10": {"on_each_member's_sign": {"agree": 2, "disagree": 0}, "on_each_pair's_order": {"agree": 1, "disagree": 0}, "mean_difference": 1.15, "mean_absolute_difference_as_percent_of_the_mean_size": 1.7, "mean_absolute_difference_in_changes_between_members_as_percent_of_their_mean_size": 7.9}, "PBEsol against r²SCAN+rVV10": {"on_each_member's_sign": {"agree": 2, "disagree": 0}, "on_each_pair's_order": {"agree": 1, "disagree": 0}, "mean_difference": -0.45, "mean_absolute_difference_as_percent_of_the_mean_size": 0.7, "mean_absolute_difference_in_changes_between_members_as_percent_of_their_mean_size": 7.9}, "LDA against r²SCAN+rVV10": {"on_each_member's_sign": {"agree": 2, "disagree": 0}, "on_each_pair's_order": {"agree": 1, "disagree": 0}, "mean_difference": -0.15, "mean_absolute_difference_as_percent_of_the_mean_size": 0.4, "mean_absolute_difference_in_changes_between_members_as_percent_of_their_mean_size": 13.2}}}]}